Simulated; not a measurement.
{"formula": "AmTeO5", "space_group": "P-1", "property": "altermagnetism and spin splitting", "method": {"name": "r²SCAN", "program": "dft", "known_error": "Its classing of a given order agreed with a second analysis for all 137 antiferromagnets in our tests, so it is as sure as the calculated order and structure."}, "notes": ["These values belong to the calculated collinear order, which may well not be the real one, and another order would have others.", "The values leave out spin–orbit coupling.", "The remaining notes are on the crystal's structure and ground state.", "Nearly all the compounds of Am from which the hull is built are copies of like elements' compounds, so a missing competing phase is likelier than usual.", "A partly filled 5f shell has several states in r²SCAN, and a calculation can end in one that is up to 0.1 eV per atom above the lowest, with another gap and another ranking of the magnetic orders. An order of the 5f electrons can distort a crystal far more here than it really does: in our tests it strained a cubic one by 3.5%. In our tests against measurement, r²SCAN bound trivalent americium too weakly, by about 0.8 eV for each Am atom, and tetravalent by 0.4. So it can make americium divalent where it really isn't.", "The moments on americium are the spins alone, without the orbital moment, which opposes the spin and is usually as large or larger. The real moments on americium, and their order, may be quite different, or they may vanish.", "r²SCAN puts the filled 5f levels of americium too high and the empty ones too low, so the real gap may be much wider than r²SCAN's, as it was by 1.5 to 2 eV in our tests of three dioxides.", "r²SCAN can choose the wrong magnetic order, or give one to a crystal that really has none."], "values": {"is_altermagnet": false, "largest_spin_moment_within_a_sphere_μB": 4.49}, "structure": {"cell": {"a": 5.358, "b": 5.48, "c": 7.61, "alpha": 69.11, "beta": 69.84, "gamma": 72.71}, "sites": [["Am", "2i", 0.4651, 0.5302, 0.2483], ["Te", "1a", 0, 0, 0], ["Te", "1b", 0, 0, 0.5], ["O", "2i", 0.0578, 0.9081, 0.2596], ["O", "2i", 0.2602, 0.6757, 0.9906], ["O", "2i", 0.2696, 0.6807, 0.5448], ["O", "2i", 0.2762, 0.1993, 0.3697], ["O", "2i", 0.2886, 0.1831, 0.8889]], "relaxed_in": "r²SCAN", "starting_structure": "a guess, made by putting other elements into another crystal's structure, with its cell estimated from like compounds, by learned potentials and a fit to DFT's volumes"}, "ground_state": {"method": "r²SCAN", "program": "dft", "energy_above_hull_meV_per_atom": 17, "magnetic_order": "antiferromagnetic", "kind_of_order_is_decided_in_this_method": false}, "notes_on_the_results": {"notes": ["In the calculated order, spins are parallel out to 3.79 Å, and opposed in all of the Am–Am pairs at 3.86 Å and in all at 5.15 Å. The real crystal's pattern can be another.", "It isn't an altermagnet, since a translation takes one spin's atoms to the other's, which makes the two spins' bands the same at every k-point. None of the orders that were searched is one.", "The remaining notes are on the crystal's structure and ground state.", "The crystal's relaxation began in space group C2/c with 14 atoms in the primitive cell, and didn't keep that symmetry."]}}